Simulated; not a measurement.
{"formula": "Cs3CeAc2Te6", "space_group": "C2/m", "property": "magnetic ground state among collinear orders", "method": {"name": "r²SCAN+rVV10", "program": "dft", "known_error": "On compounds of Ce, Yb and the actinides in our tests, it told rightly whether a magnet has a net moment or is an antiferromagnet in 29 of 41, and gave moments to 30 of 43 that have no magnetic order."}, "notes": ["The moments are spins alone, and a site's is that within a sphere whose radius is about 0.4 of its atom's shortest bond.", "The values with spin–orbit coupling rest on a further run, with no atom moved and the spins started along c. All the others leave it out. A small change in Ce's spin doesn't show that the coupling matters little.", "r²SCAN leaves the 4f electron of trivalent Ce at the Fermi level, which can make an insulator a metal. A partly filled 4f shell has several states in r²SCAN, and a calculation can end in one that is up to 0.1 eV per atom above the lowest.", "The moment on Ce is the spin alone, without the orbital moment, which opposes the spin and is usually larger."], "caution": "Some of these results are doubtful; see the notes after them.", "structure": {"cell": {"a": 8.329, "b": 14.426, "c": 9.297, "beta": 107.39}, "sites": [["Cs", "2a", 0, 0, 0], ["Cs", "4g", 0, 0.3307, 0], ["Ce", "2d", 0, 0.5, 0.5], ["Ac", "4h", 0, 0.1664, 0.5], ["Te", "4i", 0.244, 0, 0.7029], ["Te", "8j", 0.2291, 0.338, 0.7017]], "relaxed_in": "r²SCAN+rVV10", "starting_structure": "a calculated one from the Alexandria database"}, "values": {"magnetic_order": "ferromagnetic", "kind_of_order_is_decided_in_this_method": false, "net_moment_μB_per_formula_unit": 1.0, "magnetisation_T": 0.022, "site_moments_μB": {"Ce": 1.05}, "with_spin_orbit": {"sizes_of_spin_moments_μB": {"Ce": 1.04}, "net_spin_moment_μB_per_formula_unit": 0.99}, "without_it_on_the_same_k_points": {"sizes_of_spin_moments_μB": {"Ce": 1.05}, "net_spin_moment_μB_per_formula_unit": 1.0}, "list_of_orders": [{"order": "parallel spins", "energy_meV_per_magnetic_atom": 0}, {"order": "spins opposed in 2/3 of the Ce–Ce pairs at 8.33 Å and none at 9.30 Å", "energy_meV_per_magnetic_atom": 0.0}, {"order": "spins opposed in none of the Ce–Ce pairs at 8.33 Å and all at 9.30 Å", "energy_meV_per_magnetic_atom": 0.0}, {"order": "spins opposed in 2/3 of the Ce–Ce pairs at 8.33 Å and all at 9.30 Å", "energy_meV_per_magnetic_atom": 0.1}]}, "ground_state": {"method": "r²SCAN+rVV10", "program": "dft", "energy_above_hull_meV_per_atom": 3}, "notes_on_the_results": {"notes": ["By their coarse meshes of k-points, the list's energies can be several meV off.", "The magnetic order is undecided, since the lowest states are too close to rank with confidence. One of them has opposed spins and no net moment, and the values are for another. The spins lie 8.3 Å or more apart and hardly couple, so they would be paramagnetic at all but the lowest temperatures.", "This is the lowest state found from seven collinear starts. The list's distances and energies, per Ce, are from rougher runs with fewer k-points, on the structure relaxed from parallel spins. With the full k-points, and relaxed only where that promised a gain, the best other state lies within 0.1 meV per Ce of it. The list leaves out the state without moments, which lies at +718.", "Beside the open 4f shell of trivalent Ce, the gap in r²SCAN+rVV10 usually opens at the 4f levels, and one of this size was typically a third of HSE06's in our tests."]}}